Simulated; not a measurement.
{"formula": "LiTa3O8", "space_group": "C2/c", "property": "core-level binding energy in X-ray photoemission", "of": {"line": "O 1s"}, "method": {"name": "HSE06 without the valence electrons' spin–orbit coupling, with a core electron taken out of one atom in a supercell of 48 atoms, and the valence electrons relaxed (ΔSCF)", "program": "dft", "known_error": "In our tests without moments, this calculation in HSE06 missed 25 measured lines of B to Ti by 0.45 eV on average, mostly on the low side."}, "notes": ["The hole leaves the supercell charged. The DFT code adds 0.54 eV for its periodic images, with the electrons' permittivity of 4.5 to 5.0 that it gives in r²SCAN.", "Counted from the valence band's top, an energy tells as much of that top as of the atom's charge, and a spectrum that is counted from the Fermi level would lie higher.", "The sites of O are numbered as the structure lists them, and a value without a site is the mean over its atoms.", "The energies are the calculation's own, with no measured line to set their scale. In the supercell, the DFT code's search for a lower state of the electrons was off. Satellites, vibrations and surfaces are left out.", "The remaining notes are on the crystal's structure and ground state.", "In a wide-gap oxide of Ti, V, Nb, Ta, Mo or W, the gap in r²SCAN is typically 0 to 15% below the measured edge of absorption, by our tests."], "caution": "The crystal's structure or ground state is in some doubt; see the notes after the results.", "values": {"binding_energy_from_the_valence_band_top_eV": 526.49, "binding_energy_from_the_valence_band_top_by_site_eV": {"O1": 526.61, "O2": 526.31, "O3": 526.69, "O4": 526.35}, "counted_from": "the valence band's top"}, "structure": {"cell": {"a": 9.429, "b": 11.564, "c": 5.044, "beta": 90.94}, "sites": [["Li", "4e", 0, 0.1572, 0.25], ["Ta", "4e", 0, 0.6692, 0.25], ["Ta", "8f", 0.2406, 0.0868, 0.7463], ["O", "8f", 0.1167, 0.197, 0.6048], ["O", "8f", 0.1165, 0.3219, 0.0754], ["O", "8f", 0.1325, 0.4366, 0.5818], ["O", "8f", 0.1461, 0.0491, 0.064]], "relaxed_in": "r²SCAN", "starting_structure": "a calculated one from the Materials Project"}, "ground_state": {"method": "r²SCAN", "program": "dft", "energy_above_hull_meV_per_atom": 0, "magnetic_order": "none"}, "notes_on_the_results": {"notes": ["The same calculation in plain r²SCAN gives a mean of 527.87 eV. Part of that difference is the core's own, and alike in all of the element's crystals.", "The remaining notes are on the crystal's structure and ground state.", "Learned potentials relaxed some other structures of this formula and put them higher, and DFT didn't calculate them, so one may still be lower."]}, "run_times": {"this_property": ["HSE06 single point (24 atoms, 16 k-points): 39 s on 16 vCPUs (AMD EPYC).", "r²SCAN DFPT permittivity and Born charges with their ground state (24 atoms, 36 k-points, 288-point k-mesh for the field's response in a reduced basis): 3.0 min on 16 vCPUs (AMD EPYC).", "pydefect, image-charge correction: 1 s on 4 vCPUs (AMD EPYC).", "HSE06 ΔSCF core-level binding energy from a ground state and a spin-polarised core-hole run, 4 runs (48 atoms, 2×2×2 k-mesh): 9.3 to 18 min each on 16 vCPUs (AMD EPYC), summing to 46 min.", "r²SCAN single point (24 atoms, 16 k-points): 5 s on 4 vCPUs (AMD EPYC).", "r²SCAN ΔSCF core-level binding energy from a ground state and a spin-polarised core-hole run, 4 runs (48 atoms, 2×2×2 k-mesh): 20 to 24 s each on 16 vCPUs (AMD EPYC), summing to 87 s.", "Together these used 14 vCPU-hours."]}}